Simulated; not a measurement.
{"formula": "Li5Zn2Al2", "space_group": "P-3m1", "property": "plasma frequency and Fermi velocity", "method": {"name": "r²SCAN", "program": "Our DFT code and BoltzTraP2 26.3.1", "known_error": "In our tests on 28 metals, its plasma frequencies missed the measured ones by 13% in the median and were mostly too high, most of all in the magnets Fe and FeSn, at 1.7 and 2.6 times the measured."}, "notes": ["BoltzTraP2 interpolated the bands from 1258 irreducible k-points. The sums over the Fermi surface are at 300 K, without spin–orbit coupling. The plasma frequency is Drude's, unscreened. All electrons are taken to have one mean free path λ, which isn't calculated. Correlations that make electrons heavier are left out."], "structure": {"cell": {"a": 4.378, "c": 8.197}, "sites": [["Li", "1a", 0, 0, 0], ["Li", "2d", "1/3", "2/3", 0.1287], ["Li", "2d", "1/3", "2/3", 0.4551], ["Zn", "2d", "1/3", "2/3", 0.7725], ["Al", "2c", 0, 0, 0.3289]], "relaxed_in": "r²SCAN", "starting_structure": "a calculated one, made by putting other elements into a structure from the Materials Project or the Crystallography Open Database and relaxing it with the learned potential PET-OMat"}, "values": {"plasma_frequency_eV": 5.99, "rms_fermi_velocity_1e5_m_per_s": 8.82, "resistivity_times_mean_free_path_1e-16_ohm_m2": 12.8, "lowest_plasma_frequency_eV": 5.22, "highest_plasma_frequency_eV": 6.34, "resistivity_times_mean_free_path_along_best_axis_1e-16_ohm_m2": 11.4, "resistivity_times_mean_free_path_along_worst_axis_1e-16_ohm_m2": 16.5}, "ground_state": {"method": "r²SCAN", "program": "our DFT code", "energy_above_hull_meV_per_atom": 2, "magnetic_order": "none"}, "repeats": [{"of": "a sum over the Fermi surface", "report": ["Fermi surface at 300 K, on the structure that our DFT code relaxed, by BoltzTraP2 on VASP's bands in r²SCAN without spin–orbit coupling.", "The plasma frequency is 6.33 eV in the ab plane and 5.22 along c, with a root mean square of 5.98. The root-mean-square velocity is 8.81 × 10⁵ m/s. On its own k-mesh and at 300 K, this sum has 0.27 states per eV and atom at the Fermi level.", "With one mean free path for all electrons, the resistivity times that path is 11.5 × 10⁻¹⁶ Ω m² in the ab plane and 16.6 along c, with a harmonic mean of 12.8.", "Each run chooses its own uniform k-mesh, which here has 13,872 points, so part of any difference from another run may be the mesh's."], "run_times": {"this_calculation": ["BoltzTraP2, band interpolation and Boltzmann transport, 4 runs (9 atoms, 6 bands): from 14 s (192 irreducible k-points) to 22 s (1,258 irreducible k-points) on 4 vCPUs (Intel Xeon), summing to 65 s."]}}], "notes_on_the_results": {"notes": ["The plasma frequency is 6.34 eV in the ab plane and 5.22 along c, with a root mean square of 5.99. On their own k-mesh, these sums have 0.27 states per eV and atom at the Fermi level.", "The resistivity times λ is 11.4 × 10⁻¹⁶ Ω m² in the ab plane and 16.5 along c, with a harmonic mean of 12.8."]}, "run_times": {"this_property": ["Our DFT code, r²SCAN single point with band energies (9 atoms, 405 k-points, bands at 76 k-points): 12 s on 4 vCPUs (Intel Xeon).", "Our DFT code, r²SCAN single point with band energies, 6 runs (9 atoms, 405 k-points): from 8 s (bands at 192 k-points) to 10 s (bands at 1,258 k-points) on 16 vCPUs (Intel Xeon), summing to 51 s.", "BoltzTraP2, band interpolation and Boltzmann transport, 4 runs (9 atoms, 6 bands): from 15 s (444 irreducible k-points) to 24 s (1,258 irreducible k-points) on 4 vCPUs (Intel Xeon), summing to 73 s.", "Together these used 19 vCPU-minutes."]}}